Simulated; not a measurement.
{"guest": "Ni", "face": "IrAl(110)", "about": "Ni in place of Ir, from the face inwards. That bears on whether it gathers at the face of a growing film of IrAl, or is buried in it. The face was cut from the crystal with a = 3.01 Å, with Al and Ir outermost.", "method": "Plane-wave PAW DFT in VASP 6.6.1, with its usual datasets at 450 eV. rev-vdW-DF2 made the structures, from the proposals of the learned potential PET-MAD. RPBE, BEEF-vdW and r²SCAN+rVV10 are single points on those, with all lengths scaled to each one's own lattice. The face is an ideal one, in a small cell with no other defect, and energies are electronic unless they say otherwise. The slab is Al24Ir24, 10.8 Å thick with its lowest 16 atoms held, in a cell of 0.51 nm² by 24.1 Å. Its k-mesh is 3×3 for structures and 5×5 for energies, which are extrapolated from a Gaussian smearing of 0.2 eV, and have a dipole correction. The slab's runs have no spin, and each state was tested for a magnet from one start in rev-vdW-DF2. Against rev-vdW-DF2's, lengths are +0.8% in RPBE, +0.5% in BEEF-vdW, -0.5% in r²SCAN+rVV10. The guest is counted from ferromagnetic solid Ni, and the atom that it replaces from solid Ir, which needn't be in equilibrium with this compound.", "search": "One Ir atom was replaced in each of 3 of its planes. At each site, PET-MAD relaxed 32 starts up to 1.5 Å off the site, and DFT the lowest one or two that stayed within 2.4 Å of it and left the other atoms on theirs. Any structure in which whole planes of the film had slid was set aside, even if lower, since these values are for the unfaulted film. The guest may be lower between the atoms, on top of the face, or where a neighbour has filled the site, none of which is sought here, and nor is any barrier.", "known_errors": ["Our check against measurements, mostly quoted ones, had only lone atoms in pure metals, with no halogen and only two on a lattice site. It added the interstitials' zero-point energies. For the deepest H's energy against the enthalpy of solution in the bulk, in 14 cases (H), rev-vdW-DF2 was off by a mean 0.11 eV (24% of their mean size), and by 21% in the changes between them, which met our mark. The first figure is 42% in RPBE, 52% in BEEF-vdW and 23% in r²SCAN+rVV10. For the face's state against the deepest, beside the enthalpy of segregation, in 15 cases (C, S, Si and H), rev-vdW-DF2 was off by a mean 0.29 eV (23% of their mean size), and by 56% in the changes between them, which missed our mark. The first figure is 25% in RPBE, 25% in BEEF-vdW and 30% in r²SCAN+rVV10. Those on a lattice site were off by 0.70 eV (50%) and 0.75 eV (79%), against measurements that we had marked beforehand as weak.", "In random samples, the differences between a case's states and tops moved by a mean 0.01 eV (1% of their mean size) and at most 0.10 eV, in 174 cases, with two more k-points each way in rev-vdW-DF2. Lone atoms' formation energies then moved by a mean 0.01 eV (1% of their mean size) and at most 0.14 eV, in 171 cases. The Bader charges' grid wasn't tested.", "Our DFT code, a second code with its own datasets, differed on the energies between states and tops by a mean 0.02 eV (1% of their mean size) and at most 0.14 eV, in 122 cases, and in r²SCAN+rVV10 by a mean 0.02 eV (1% of their mean size) and at most 0.15 eV, in 122 cases. It didn't repeat the formation energies.", "On lattice sites, a larger slab moved those differences in rev-vdW-DF2 by a mean 0.11 eV (13% of their mean size) and at most 0.53 eV, in 18 cases, and the formation energies by a mean 0.09 eV (5% of their mean size) and at most 0.59 eV, in 20 cases.", "Between the atoms, a larger slab moved those differences in rev-vdW-DF2 by a mean 0.08 eV (4% of their mean size) and at most 0.37 eV, in 9 cases, and the formation energies by a mean 0.05 eV (4% of their mean size) and at most 0.20 eV, in 9 cases.", "With three times the starts, on the same potential, 1 of 119 states and 1 of 15 tops were new or over 0.05 eV lower."], "sites": [{"site_under_the_outermost_atoms_Å": 0.3, "the_guest_lies": "in the site", "formation_energy_eV": {"rev-vdW-DF2": 0.42, "RPBE": 0.47, "BEEF-vdW": 0.47, "r²SCAN+rVV10": 0.61, "range": "0.19 eV, 39% of their mean size", "signs": "agree"}, "energy_over_that_at_4.4_Å_eV": {"rev-vdW-DF2": -0.33, "RPBE": -0.26, "BEEF-vdW": -0.28, "r²SCAN+rVV10": -0.36, "range": "0.10 eV, 33% of their mean size", "signs": "agree"}, "in_rev-vdW-DF2": {"move_off_the_site_Å": 0.06, "height_over_the_clean_face's_outermost_atoms_Å": -0.32, "nearest_neighbours_Å": {"Al": [2.44, 2.44, 2.62, 2.62, 2.62, 2.62], "Ir": [2.9, 2.9, 2.95, 2.95]}, "bader_charge_e": -0.83, "largest_move_of_a_film_atom_Å": 0.05, "it_and_its_neighbours_Å": "Ni 0.00 0.00 -0.32; Al 1.22 -0.86 -2.24; Al -1.22 0.86 -2.24; Al 2.45 0.87 -0.03; Al 0.00 2.60 -0.03; Al 0.00 -2.60 -0.03; Al -2.46 -0.87 -0.03; Ir 1.21 1.71 -2.32; Ir -1.21 -1.71 -2.32; Ir 2.41 -1.71 -0.25; Ir -2.41 1.70 -0.25"}}, {"site_under_the_outermost_atoms_Å": 2.3, "the_guest_lies": "in the site", "formation_energy_eV": {"rev-vdW-DF2": 0.49, "RPBE": 0.48, "BEEF-vdW": 0.51, "r²SCAN+rVV10": 0.67, "range": "0.19 eV, 35% of their mean size", "signs": "agree"}, "energy_over_that_at_4.4_Å_eV": {"rev-vdW-DF2": -0.25, "RPBE": -0.25, "BEEF-vdW": -0.25, "r²SCAN+rVV10": -0.29, "range": "0.04 eV, 15% of their mean size", "signs": "agree"}, "in_rev-vdW-DF2": {"move_off_the_site_Å": 0.0, "height_over_the_clean_face's_outermost_atoms_Å": -2.35, "nearest_neighbours_Å": {"Al": [2.51, 2.51, 2.58, 2.58, 2.58, 2.58, 2.78, 2.78], "Ir": [2.96, 2.96, 2.96, 2.96, 2.99, 2.99]}, "bader_charge_e": -0.73, "largest_move_of_a_film_atom_Å": 0.03, "it_and_its_neighbours_Å": "Ni 0.00 0.00 -2.35; Al 1.21 -0.86 -4.37; Al -1.21 0.86 -4.37; Al -2.43 -0.86 -2.26; Al 0.00 -2.57 -2.26; Al 0.00 2.57 -2.26; Al 2.43 0.86 -2.26; Al -1.22 0.86 0.00; Al 1.22 -0.86 0.00; Ir -1.22 -1.73 -4.42; Ir 1.22 1.73 -4.42; Ir 1.22 1.73 -0.27; Ir -1.22 -1.73 -0.27; Ir -2.44 1.72 -2.35; Ir 2.44 -1.72 -2.35"}}, {"site_under_the_outermost_atoms_Å": 4.4, "the_guest_lies": "in the site", "formation_energy_eV": {"rev-vdW-DF2": 0.75, "RPBE": 0.73, "BEEF-vdW": 0.76, "r²SCAN+rVV10": 0.97, "range": "0.24 eV, 30% of their mean size", "signs": "agree"}, "in_rev-vdW-DF2": {"move_off_the_site_Å": 0.01, "height_over_the_clean_face's_outermost_atoms_Å": -4.43, "nearest_neighbours_Å": {"Al": [2.56, 2.56, 2.57, 2.57, 2.57, 2.57, 2.61, 2.61], "Ir": [2.96, 2.96, 2.98, 2.98, 3.0, 3.0]}, "bader_charge_e": -0.82, "largest_move_of_a_film_atom_Å": 0.05, "it_and_its_neighbours_Å": "Ni 0.00 0.00 -4.43; Al 1.21 -0.86 -6.52; Al -1.21 0.86 -6.52; Al 0.00 -2.57 -4.41; Al -2.42 -0.85 -4.41; Al 2.42 0.85 -4.41; Al 0.00 2.57 -4.41; Al 1.22 -0.86 -2.29; Al -1.22 0.86 -2.29; Ir 1.22 1.73 -2.37; Ir -1.23 -1.73 -2.37; Ir -1.22 -1.73 -6.53; Ir 1.22 1.73 -6.53; Ir 2.45 -1.73 -4.44; Ir -2.45 1.73 -4.44"}}], "run_times": ["rev-vdW-DF2 single points on a crystal at several volumes in VASP, 3 runs (1 to 2 atoms): 356 to 395 s each on 16 vCPUs (AMD EPYC).", "RPBE single points on a crystal at several volumes in VASP, 3 runs (1 to 2 atoms): 24 to 41 s each on 16 vCPUs (AMD EPYC).", "BEEF-vdW single points on a crystal at several volumes in VASP, 3 runs (1 to 2 atoms): 226 to 438 s each on 16 vCPUs (AMD EPYC, Intel Xeon).", "r²SCAN+rVV10 single points on a crystal at several volumes in VASP, 3 runs (1 to 2 atoms): 80 to 107 s each on 16 vCPUs (AMD EPYC).", "a search with the learned potential PET-MAD, 4 runs (48 atoms): 28 to 64 s each on 16 vCPUs (AMD EPYC).", "rev-vdW-DF2 relaxation of a slab in VASP, with the learned potential PET-MAD choosing the steps, 5 runs (48 atoms): 198 to 588 s each on 16 vCPUs (AMD EPYC, Intel Xeon).", "rev-vdW-DF2 single point on a slab in VASP, with Bader's charges by critic2, 4 runs (48 atoms): 340 to 466 s each on 16 vCPUs (AMD EPYC).", "RPBE, BEEF-vdW and r²SCAN+rVV10 single points on a slab in VASP, 4 runs (48 atoms): 1,225 to 1,588 s each on 16 vCPUs (AMD EPYC, Intel Xeon).", "rev-vdW-DF2 test for spin in VASP, 4 runs (48 atoms): 592 to 740 s each on 16 vCPUs (AMD EPYC, Intel Xeon)."]}